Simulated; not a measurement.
{"formula": "SrCaNF", "space_group": "R3m", "property": "relaxed structure and formation energy", "method": {"name": "r²SCAN", "program": "dft", "known_error": "On compounds other than oxides and halides in our tests, it missed measured formation enthalpies by 0.06 eV per atom and volumes by 1.6% on average. Its competing phases and elements may have used any of our builds. Put on one zero, their energies agreed within 0.13 meV per atom in nine of ten, but about one magnetic run in fifty ended in another state."}, "notes": ["A learned potential took the relaxation's first steps, and DFT finished it. No distortion of lower symmetry was looked for, except any that an order of spins or orbitals brings, so the crystal may be unstable against one.", "The hull is built from a list of measured and predicted phases of these elements, in the same method. Most of those were relaxed by a learned potential and then loosely by DFT, which in a few left the potential's cell as it was.", "The formation energy is relative to fcc Sr (ferromagnetic in r²SCAN, unlike the real metal; the moments lower that metal by about 8 meV per Sr atom), fcc Ca, N₂ molecules and F₂ molecules.", "Our list of phases has no other structure of this formula, so none was compared.", "The gap in r²SCAN is typically 20 to 30% too narrow, by our tests."], "values": {"formation_energy_eV_per_atom": -2.147, "energy_above_hull_meV_per_atom": 21, "cohesive_energy_eV_per_atom": 4.53, "band_gap_eV": 2.2, "gap_is_direct": false, "least_direct_gap_eV": 2.25, "density_g_per_cm3": 3.91, "volume_Å3_per_atom": 17.05, "magnetic_order": "none", "dimensions_of_bonding": 3, "is_polar": true, "nearest_neighbours_Å": {"Ca–N": 2.42, "Sr–N": 2.54, "Ca–F": 2.65}, "neighbours": {"Sr": "3 N at 2.54 Å and 3 F at 2.70 Å [SrN₃F₃ octahedron, angles 85 to 92°]", "Ca": "3 N at 2.42 Å and 3 F at 2.65 Å [CaN₃F₃ octahedron, angles 87 to 97°]", "N": "3 Ca at 2.42 Å and 3 Sr at 2.54 Å", "F": "3 Ca at 2.65 Å and 3 Sr at 2.70 Å"}, "shortest_distances_of_other_pairs_Å": {"Sr–Ca": 3.36, "Sr–Sr": 3.64, "Ca–Ca": 3.64}, "lowest_mixture_of_other_formulas": [{"formula": "Ca2NF", "space_group": "I4_1/amd", "share_of_atoms": 0.5, "formation_energy_eV_per_atom": -2.265, "structure_is_from": "the Materials Project"}, {"formula": "Sr2NF", "space_group": "R-3m", "share_of_atoms": 0.5, "formation_energy_eV_per_atom": -2.072, "structure_is_by_analogy": true}], "energy_above_that_mixture_meV_per_atom": 21}, "structure": {"cell": {"a": 3.644, "c": 17.791}, "sites": [["Sr", "3a", 0, 0, 0], ["Ca", "3a", 0, 0, 0.4805], ["N", "3a", 0, 0, 0.7462], ["F", "3a", 0, 0, 0.2378]], "relaxed_in": "r²SCAN", "before_relaxation": {"source": "a calculated one from the Open Quantum Materials Database", "space_group": "R3m", "cell": {"a": 3.601, "c": 17.546}, "sites": [["Sr", "3a", 0, 0, 0], ["Ca", "3a", 0, 0, 0.4824], ["N", "3a", 0, 0, 0.7468], ["F", "3a", 0, 0, 0.2366]]}}, "notes_on_the_results": {"notes": ["Through its 3 N and 3 F, Sr shares edges with 6 Sr and 6 Ca, and corners with 6 Ca. Through its 3 N and 3 F, Ca shares edges with 6 Sr and 6 Ca, and corners with 6 Sr.", "No moments survive from a start with parallel spins.", "The band gap is indirect, from a point near k = (0.38, 0, 1.18) to Γ. The least direct gap lies at Γ. Here k is in the reciprocal axes of the conventional cell."]}, "run_times": {"relaxation_and_ground_state": ["The learned potential PET-MAD, first guess at the structure, which DFT may not use (4 atoms): 12 s on 4 vCPUs (AMD EPYC).", "r²SCAN single point, 2 runs (4 atoms): 8 s (500 k-points) and 9 s (196 k-points, spin-polarised) on 4 vCPUs (AMD EPYC).", "r²SCAN relaxation (4 atoms, 196 k-points, 6 steps): 10 s on 4 vCPUs (AMD EPYC).", "r²SCAN single point with band energies, 2 runs (4 atoms, 196 k-points): 8 s (bands at 14 k-points) and 11 s (bands at 99 k-points) on 4 vCPUs (AMD EPYC).", "Together these used 3.9 vCPU-minutes."]}}